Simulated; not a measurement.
{"formula": "NaI", "space_group": "Fm-3m", "property": "the elastic constants, and the bulk, shear and Young's moduli", "method": {"name": "small strains, starting from the crystal as relaxed in LDA", "program": "our DFT code", "run_in": "LDA", "as_run": ["Our DFT code strained the relaxed crystal, in LDA."], "in_general": "The cell is strained slightly along each independent direction, its atoms are relaxed, and the elastic constants are read from the stresses, in the ground state's own method and magnetic order. The moduli are Hill's means for a dense polycrystal at 0 K. They say how a perfect crystal gives at first, and nothing of when it yields or breaks. Our DFT code, VASP or ABINIT gives the forces and stresses, and our own scripts fit the constants to them. Outside our DFT code they also relax the atoms, and they correct VASP's stress for its cutoff."}, "notes": ["Our DFT code strained the relaxed crystal, in LDA."], "structure": {"cell": {"a": 6.26}, "sites": [["Na", "4a", 0, 0, 0], ["I", "4b", 0.5, 0.5, 0.5]], "relaxed_in": "LDA", "starting_structure": "a measured one from the Crystallography Open Database"}, "values": {"bulk_modulus_in_GPa": 21, "shear_modulus_in_GPa": 11, "Young's_modulus_in_GPa": 28}, "notes_on_the_results": {"notes": ["Elastic constants in GPa (atoms relaxed under strains of about 1%): C₁₁ = 44.4, C₁₂ = 9.0, C₄₄ = 7.6.", "A polycrystal, by Hill's mean: bulk modulus 20.8 GPa, shear modulus 10.8 GPa, Young's modulus 27.5 GPa, Poisson's ratio 0.28."]}, "run_times": {"this_calculation": ["Our DFT code, LDA relaxation in a fixed cell for the elastic constants, 2 runs (2 atoms, 7×7×7 k-mesh, 1 step): 4 s each on 4 vCPUs (Intel Xeon)."]}}